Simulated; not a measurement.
{"material": "amorphous Ge₃₆As₂₇P₇Te₃₀", "nominal_atomic_percent": {"As": 27.0, "Ge": 36.0, "P": 7.0, "Te": 30.0}, "how_its_cells_were_made": "A learned potential (a NEP) cooled 6 melts of about 100 atoms (starting temperature 1200 K) at 0.7 K/ps, under 0.3 GPa, and another, PET-MAD, annealed them. VASP, in r²SCAN+rVV10 without spin, then relaxed each glass's atoms and volume at 0 K. The melts were cooled under a load, which was chosen to bring six trial glasses near their measured densities. So fast a quench leaves more disorder than a real glass has, and the composition may really crystallise or unmix.", "cell": "Number 1 of 6. One cell's values scatter about the glass's.", "atoms_in_the_cell": {"As": 27, "Ge": 36, "P": 7, "Te": 30}, "structure": {"method": "A learned potential's quench, last relaxed in r²SCAN+rVV10 by our DFT code.", "cubic_cell_side_angstrom": 14.123, "positions_angstrom": {"As": [[0.34, 13.41, 8.38], [4.92, 0.29, 3.29], [3.85, 12.04, 9.3], [13.91, 7.8, 0.43], [7.72, 1.44, 7.74], [11.93, 4.19, 11.05], [7.12, 12.68, 0.72], [0.38, 8.92, 4.87], [9.26, 9.91, 2.13], [6.38, 0.82, 1.41], [4.87, 5.44, 7.88], [11.87, 0.77, 12.57], [10.92, 10.43, 0.39], [2.45, 5.33, 12.6], [13.17, 5.84, 1.8], [2.33, 10.23, 10.11], [13.85, 7.58, 10.85], [3.16, 14.03, 1.56], [9.68, 6.67, 13.79], [12.41, 6.59, 7.43], [5.48, 10.82, 7.92], [10.29, 10.13, 7.19], [2.61, 12.28, 5.02], [9.91, 7.1, 10.37], [13.03, 1.98, 10.69], [12.1, 1.47, 2.44], [11.43, 13.32, 5.86]], "Ge": [[3.16, 6.57, 9.27], [5.49, 7.41, 6.63], [11.58, 2.5, 0.2], [8.47, 1.6, 2.36], [14.06, 8.47, 7.22], [5.61, 0.31, 8.65], [5.64, 10.98, 1.7], [10.01, 3.17, 9.81], [6.64, 3.86, 9.73], [11.56, 8.18, 13.63], [3.04, 5.61, 0.89], [4.05, 2.7, 3.66], [13.39, 4.87, 5.94], [1.26, 4.96, 2.48], [11.66, 1.4, 6.92], [0.37, 11.37, 4.86], [8.21, 7.97, 12.16], [2.59, 13.06, 7.37], [8.85, 8.81, 8.82], [4.07, 7.03, 11.6], [14.07, 0.36, 13.66], [13.26, 5.61, 9.51], [3.85, 9.23, 13.08], [10.97, 10.6, 3.98], [11.12, 10.82, 10.69], [4.01, 0.16, 13.35], [13.24, 4.32, 13.89], [10.12, 3.08, 5.87], [2.21, 8.62, 8.27], [10.06, 13.43, 10.01], [0.01, 0.03, 2.02], [12.65, 10.33, 8.07], [0.17, 11.32, 9.76], [3.54, 9.89, 4.58], [4.09, 4.64, 5.5], [9.84, 12.52, 7.62]], "P": [[8.21, 2.35, 11.07], [11.24, 1.26, 9.24], [13.28, 12.21, 6.75], [7.96, 0.51, 9.9], [4.05, 9.27, 6.92], [11.66, 8.38, 11.26], [0.26, 6.32, 12.79]], "Te": [[5.32, 6.57, 4.16], [9.17, 10.66, 12.57], [6.28, 5.58, 11.91], [9.54, 4.75, 7.77], [6.15, 10.56, 4.2], [5.16, 4.26, 1.75], [1.13, 2.72, 13.55], [13.29, 11.61, 2.49], [4.83, 2.61, 12.89], [1.5, 4.52, 9.3], [3.64, 1.28, 6.86], [1.87, 13.5, 12.06], [2.79, 8.11, 1.33], [3.04, 11.44, 1.49], [1.66, 5.87, 5.01], [13.28, 11.4, 12.14], [12.13, 8.23, 3.97], [6.2, 8.89, 0.21], [14.0, 2.51, 6.96], [1.44, 2.5, 3.29], [4.35, 2.34, 10.14], [5.89, 12.64, 12.54], [9.18, 3.43, 0.66], [9.22, 7.28, 2.15], [7.65, 13.32, 6.41], [10.21, 13.81, 2.3], [7.85, 2.88, 4.55], [8.02, 7.93, 6.48], [6.57, 9.57, 10.03], [11.49, 4.58, 4.21]]}}, "density": {"method": "The volume that VASP's r²SCAN+rVV10 gave after the learned potential's quench.", "known_error": "It was about 4% under the measured density in 32 chalcogenide glasses and films.", "g_per_cm3": 5.12}, "thermal_conductivity": {"method": "Calculated by the harmonic theory of Allen and Feldman, in r²SCAN+rVV10 without spin, by our plane-wave PAW DFT code. That relaxed the cell's atoms again at its volume, to 0.003 eV/Å, and found its force constants by perturbation theory, at 300 eV and Γ. They were interpolated to 4×4×4 wavevectors. The long-ranged forces of the Born charges are left out in this cell, where the filled and empty levels at that k-point, which may be a defect's, lie within 0.5 eV, and the levels there are smeared by 0.05 eV. A mode's diffusivity sums its couplings to the others by the heat flux, and we gave that sum's delta function a Gaussian's standard deviation of 0.43 meV, which is four spacings of the lower half of the modes. The modes have Bose–Einstein statistics, and the structure is frozen at every temperature. Anharmonicity, the long free paths of sound waves, any electrons' heat and a film's interfaces are left out.", "known_error": "It usually reads low, and it failed its check on changes. For about 35 chalcogenide glasses and films at room temperature, it gave a median of about 0.75 of the measured value, and 0.6 to 1.15 for eight in ten. Most bulk selenides read about 0.7, as did Ge₂Sb₂Te₅, the best-measured film, while one laboratory's films and two Te-rich glasses mostly read high. It followed the changes among bulk Ge–Ga–Se glasses, but among like tellurides it did worse than assuming none. Other temperatures are unchecked, and many such glasses soften or crystallise below 600 K.", "at_300_k_w_per_m_k": 0.156, "along_x_y_and_z_at_300_k_w_per_m_k": [0.164, 0.158, 0.148], "by_temperature_w_per_m_k": {"100 K": 0.142, "150 K": 0.15, "200 K": 0.154, "250 K": 0.155, "300 K": 0.156, "400 K": 0.157, "500 K": 0.158, "600 K": 0.158}}, "run_times": ["r²SCAN+rVV10 relaxation, perturbation theory and Allen–Feldman sums in our DFT code (100 atoms): 808 s on 16 vCPUs (AMD EPYC)."]}